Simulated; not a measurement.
{"formula": "Sc2RhPtGa4", "space_group": "Amm2", "property": "plasma frequency and Fermi velocity", "method": {"name": "r²SCAN", "program": "The DFT code and BoltzTraP2 26.3.1", "known_error": "In our tests on 28 metals, its plasma frequencies missed the measured ones by 13% in the median and were mostly too high, most of all in the magnets Fe and FeSn, at 1.7 and 2.6 times the measured."}, "notes": ["BoltzTraP2 interpolated the bands from 684 irreducible k-points. The sums over the Fermi surface are at 300 K, without spin–orbit coupling. The plasma frequency is Drude's, unscreened. All electrons are taken to have one mean free path λ, which isn't calculated. Correlations that make electrons heavier are left out."], "structure": {"cell": {"a": 6.54, "b": 4.208, "c": 9.711}, "sites": [["Sc", "2a", 0, 0, 0], ["Sc", "2b", 0.5, 0, 0.1654], ["Rh", "2a", 0, 0, 0.2844], ["Pt", "2b", 0.5, 0, 0.8774], ["Ga", "4c", 0.1971, 0, 0.7109], ["Ga", "4c", 0.2972, 0, 0.4501]], "relaxed_in": "r²SCAN", "starting_structure": "a calculated one from the Open Quantum Materials Database"}, "values": {"plasma_frequency_eV": 4.54, "rms_fermi_velocity_1e5_m_per_s": 5.09, "resistivity_times_mean_free_path_1e-16_ohm_m2": 13.0, "lowest_plasma_frequency_eV": 3.97, "highest_plasma_frequency_eV": 5.11, "resistivity_times_mean_free_path_along_best_axis_1e-16_ohm_m2": 10.3, "resistivity_times_mean_free_path_along_worst_axis_1e-16_ohm_m2": 16.9}, "ground_state": {"method": "r²SCAN", "program": "dft", "energy_above_hull_meV_per_atom": 18, "magnetic_order": "none"}, "notes_on_the_results": {"notes": ["The plasma frequency is 5.11 eV along b, 4.45 along c and 3.97 along a, with a root mean square of 4.54. On their own k-mesh, these sums have 0.51 states per eV and atom at the Fermi level.", "The resistivity times λ is 10.3 × 10⁻¹⁶ Ω m² along b, 13.4 along c and 16.9 along a, with a harmonic mean of 13.0."]}, "run_times": {"this_property": ["r²SCAN single point with band energies (8 atoms, 320 k-points, bands at 108 k-points): 19 s on 4 vCPUs (AMD EPYC).", "r²SCAN single point with band energies, 4 runs (8 atoms, 320 k-points): from 15 s (bands at 320 k-points) to 28 s (bands at 684 k-points) on 16 vCPUs (AMD EPYC), summing to 78 s.", "BoltzTraP2, band interpolation and Boltzmann transport, 3 runs (8 atoms, 6 bands): from 8 s (108 irreducible k-points) to 11 s (684 irreducible k-points) on 4 vCPUs (AMD EPYC), summing to 28 s.", "Together these used 24 vCPU-minutes."]}}